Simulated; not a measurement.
{"defect": "B in place of Si", "passivant": "H", "place": "0.7 Å into the Si₀.₇₅Ge₀.₂₅ from interface 1, the (001) interface of Si₀.₇₅Ge₀.₂₅ under Si", "stack": "Si₀.₇₅Ge₀.₂₅ on Si(001)", "series": ["H beside B on the Si site of Si₀.₇₅Ge₀.₂₅ in a stack of Si₀.₇₅Ge₀.₂₅ on Si(001), by its depth at interface 1, the (001) interface of Si₀.₇₅Ge₀.₂₅ under Si"], "model": "The clean cell has 240 atoms and is 12.2 × 12.2 Å in the plane. It repeats 17 Å of Si₀.₇₅Ge₀.₂₅ and 16 Å of Si, with no vacuum. The cell is a coherent (001) superlattice of 17 Å of Si₀.₇₅Ge₀.₂₅ and 16 Å of Si, with Si's r²SCAN lattice constant in the plane (a = 5.444 Å). The Si₀.₇₅Ge₀.₂₅ is compressed by 0.9%. The alloy is quasi-random, with nearly its mean composition in each plane, and its band edges are those of a small cell that was chosen to match larger random ones'. It was built from the ideal lattices, and r²SCAN relaxed its atoms and, with the alloy ordered, its period.", "method": "Plane-wave PAW DFT in our DFT code, with waves that fade out about a cutoff of 510 eV and end at 561, the one k-point (¼, ¼, ¼) and 0.01 eV of Gaussian smearing. The meta-GGA r²SCAN and the screened hybrid HSE06 each relaxed all the atoms, at a fixed lattice. The learned potential PET-MAD, which knows no charge, relaxed 46 starts of the bare defect and 74 with the passivant, and proposed their forms. Rough neutral single points, and then the relaxed states' orbitals, suggested which charges could be stable with the Fermi level between about -0.3 and 1.1 eV on HSE06's scale below. No charge past ±4 was tried, nor past ±2 in a cell that differs from the clean one only by an O atom or an added H. r²SCAN relaxed the likeliest forms, and any that were built by rule, with the charge 0 or −1 when bare and 0, −1 or −2 with the passivant. In each charge that the bare defect or the passivated one held, it also relaxed any new form among the lowest two that another learned potential found from those forms and 32 or more distortions. For the bare and the passivated defect that search had two rounds, whose starts and forms are counted together, repeats included. The second had more and other distortions, and handed up to twice as many forms to r²SCAN. HSE06 relaxed the lowest of them, and further starts. Each charge's lowest state was then solved again with a free spin and a search for lower electronic states. A charge counts only if it stays at the defect, and its periodic images are removed by this study's own solution of Komsa and Pasquarello's model for layered dielectrics. The single points are only of the charges that HSE06 holds. So small a cell can't show a shallow level. A layer's band edges are calculated apart, in the same functional on a k-mesh, and lined up by the potential at its inner atoms. They are the bulk material's, and lack a thin layer's confinement, though a monolayer's are those of the lone sheet. A crystal's have r²SCAN's shift from spin–orbit coupling, which nothing else has, and a glass's lie in the tails of its bands. No energy has vibrations or temperature.", "known_errors": "Against 10 measured activation energies of H₂'s reaction with dangling bonds and of the H's loss, with zero-point terms, HSE06 was 0.35 eV off on average (16% of their size). That missed our marks, but beat predicting no change between like cases. The others' mean misses were: HISS 0.36 eV (17%), r²SCAN 0.39 eV (18%). At the Si and Ge of a channel, its barriers counted from H₂ in the gas were on average 0.33 eV too low (21%), and its energies to free an H atom 0.48 eV too high (18%). Some of the measured barriers count from H₂ dissolved in the oxide, which could move that first error by 0.1 eV (6%) either way. Those are all in Si, SiGe, SiC or SiO₂, and no other material's, passivant's or step's energy was checked. r²SCAN's anharmonic X–H stretches were on average 2.6% from 12 measured ones, some of them on free surfaces. That failed our check, as it did no better between like cases than predicting no change. Against 10 measured levels of dangling bonds at Si and SiC under SiO₂, HSE06 was 0.58 eV off on average (28% of the gap). That failed our check, as it did no better between like cases than predicting no change. On Si its +1/0 levels were on average 0.31 eV too low (28%), and its 0/−1 levels 0.13 eV too high (12%). On SiC those of a C adatom over a second-layer C, which may not be the measured centre, were 2.01 eV too high (62%). Against 46 measured levels of main-group defects in bulk crystals, placed in the middle of such stacks' channels, HSE06 gave a value for 43, and was 0.13 eV off on average (7% of the gap). That missed our marks, but beat predicting no change between like cases. Against 24 measured levels of transition metals placed likewise, HSE06 was 0.18 eV off on average (13% of the gap). That passed our check. Against 7 measured valence offsets of heterojunctions, HSE06 was 0.12 eV off on average (23% of their size). That missed our marks, but beat predicting no change between like cases. HSE06's isotropic hyperfine couplings were a median of 22% from 9 measured ones. That missed our marks, but beat predicting no change between like cases. This stack's HSE06 barrier for holes from Si₀.₇₅Ge₀.₂₅ into Si, as a mean over its interfaces, is 0.04 eV (21%) over the median of 4 laboratories' measurements. A 4×4 k-mesh moved r²SCAN's formation energies of seven defects by up to 0.03 eV (about 1%) in a stack on Si that is 12 Å wide, and a Si vacancy's by 0.18 eV (about 5%) in one of 11 Å. The search for forms had one round unless the method says two, and it can miss a lower one, above all in a glass. After one round, a harder search put some charge over 0.1 eV lower in r²SCAN in 18 of 70 random defects, by 0.55 eV on average (19% of those formation energies) and up to 1.3. After two, a third round did so in 8 of 50 others, by 0.47 eV on average (23% of those formation energies) and up to 1.0. A state with fewer than two unpaired electrons had our DFT code's light search for lower electronic states, and its standard one lowered none of 180 such states. In 139 defects, VASP's r²SCAN levels on the same structures differed by 0.02 eV on average (0.8% of the first layer's HSE06 gap). In 73 cases drawn at random, a wider search from another seed found a passivated form over 0.1 eV lower in r²SCAN for 21, by up to 3.44 eV (74% of its binding energy). In 69 cases, VASP's r²SCAN binding energy on the same structures differed by 0.03 eV on average (0.5%).", "notes": ["In HSE06's charge −1 and −2 the passivant isn't bonded to B241, as it is in the rest. A level between the two sorts moves the passivant, which may have a barrier.", "The lone interstitial: In HSE06's charge +1 it brings the new bonds Si56–H241 and Si66–H241. In HSE06's charge −1 it brings the new bond Si62–H241.", "Bare: Other charges were tried only in r²SCAN, which gave none that HSE06 took up. This cell can't show a shallow level.", "With the passivant: At a level outside the gap of Si₀.₇₅Ge₀.₂₅, one of the two charges would in time give its carrier to those bands. It stays at the defect here, since this thin cell's gap is wider or its own atoms hold it."], "conventions": "Edges, levels and orbitals count from each functional's own valence edge of Si₀.₇₅Ge₀.₂₅, where that layer comes nearest to the bare defect, though a lone interstitial inside that layer counts from the edge at its own place. A built-in field makes that edge vary with depth, which moves any energy that changes the charge. A binding energy is what it takes to remove the passivant, and a reaction energy is negative where passivation gives energy off. An energy at an edge or at mid-gap has the Fermi level there in Si₀.₇₅Ge₀.₂₅, and each defect in its lowest held charge. Atoms keep their numbers in the clean stack, added ones follow those, and z runs across the layers. Each near atom is at its periodic image nearest the defect, so a bond may cross the cell's edge. An IAO charge is an atom's charge in our DFT code's intrinsic atomic orbitals.", "band_edges_eV": {"HSE06": {"Si₀.₇₅Ge₀.₂₅": {"valence": 0.0, "conduction": 0.91}, "Si": {"valence": -0.26, "conduction": 0.86}}, "HISS": {"Si₀.₇₅Ge₀.₂₅": {"valence": 0.0, "conduction": 1.17}, "Si": {"valence": -0.28, "conduction": 1.12}}, "TASK": {"Si₀.₇₅Ge₀.₂₅": {"valence": 0.0, "conduction": 0.83}, "Si": {"valence": -0.25, "conduction": 0.75}}, "r²SCAN": {"Si₀.₇₅Ge₀.₂₅": {"valence": 0.0, "conduction": 0.57}, "Si": {"valence": -0.24, "conduction": 0.52}}, "G₀W₀ from HSE06, in the bulk crystal, on HSE06's scale, with no like correction to the defect's levels": {"known_error": "G₀W₀'s edges aren't shown to be better than the hybrids'. It has no vertex terms or vibrations, its gap of Si is 1.41 eV, or 26% over the 1.12 measured at room temperature, and a start from r²SCAN made seven crystals' gaps 6 to 15% narrower.", "Si₀.₇₅Ge₀.₂₅": {"valence": -0.55, "conduction": 0.62}, "Si": {"valence": -0.81, "conduction": 0.6}}}, "binding_energy_eV": {"against a free H atom": {"with both in charge −1": {"HSE06": 0.32, "HISS": 0.18, "r²SCAN": 0.46}, "at the valence edge": {"HSE06": 2.04, "HISS": 2.29, "r²SCAN": 1.92}, "at mid-gap": {"HSE06": 1.59, "HISS": 1.71, "r²SCAN": 1.63}, "at the conduction edge": {"HSE06": 1.13, "HISS": 1.12, "r²SCAN": 1.35}}, "against interstitial H, as found at one place 8.3 Å into the Si₀.₇₅Ge₀.₂₅": {"at the valence edge, where HSE06 gives that the charge +1": {"HSE06": 0.88, "r²SCAN": 0.87}, "at mid-gap, where HSE06 gives that the charge +1": {"HSE06": 0.88, "r²SCAN": 0.8}, "at the conduction edge, where HSE06 gives that the charge −1": {"HSE06": -0.03, "r²SCAN": 0.23}}}, "reaction_energy_at_mid-gap_eV": {"exchanging atoms with H₂ molecules": {"HSE06": 0.68, "HISS": 0.56, "r²SCAN": 0.7}}, "effect on the gap of Si₀.₇₅Ge₀.₂₅": {"bare, it has the charge −1 across the gap, as a fixed charge or an ionised acceptor; with the passivant, it is neutral across the gap": ["HSE06", "HISS", "TASK", "r²SCAN"]}, "lowest_held_charges_as_the_Fermi_level_rises_through_that_gap": {"bare": {"HSE06": ["−1"], "HISS": ["−1"], "TASK": ["−1"], "r²SCAN": ["−1"]}, "passivated": {"HSE06": ["0"], "HISS": ["0"], "TASK": ["0"], "r²SCAN": ["0"]}}, "charge_transition_levels_eV": {"bare": "No deep level was found.", "passivated": {"0/−1, which are never the lowest together in HSE06": {"HSE06": 1.72, "HISS": 2.11, "TASK": 1.73, "r²SCAN": 1.46}, "0/−2": {"HSE06": 1.09, "HISS": 1.4, "TASK": 1.05, "r²SCAN": 0.87}, "−1/−2, which are never the lowest together in HSE06": {"HSE06": 0.46, "HISS": 0.69, "TASK": 0.36, "r²SCAN": 0.28}}}, "agreement_of_the_functionals": {"spread_of_the_binding_energy_at_mid-gap": "0.12 eV, or 8% of HSE06's binding energy", "all_give_the_reaction_with_the_elements_one_sign": true}, "bare_at_mid-gap_in_HSE06": [{"charge": "−1", "net_spin_moment_mu_B": 0, "atoms": [{"atom": "B241", "bonds_angstrom": {"Si121": 2.067, "Si127": 2.07, "Si102": 2.073, "Ge106": 2.142}, "bond_angles_degrees": [107.8, 108.7, 109.2, 109.4, 110.7, 111.1], "iao_charge": -0.76}], "new_bonds_angstrom": {"Si102–B241": 2.07, "Ge106–B241": 2.14, "Si121–B241": 2.07, "Si127–B241": 2.07}, "largest_move_of_a_host_atom_angstrom": {"within 5 Å": 0.28, "beyond": 0.06}, "included_correction_for_periodic_images_eV": 0.04}], "passivated_in_HSE06": [{"charge": "0", "net_spin_moment_mu_B": 0, "atoms": [{"atom": "B241", "bonds_angstrom": {"H242": 1.304, "Si121": 2.06, "Si127": 2.063, "Si102": 2.065}, "bond_angles_degrees": [101.0, 103.7, 104.5, 113.9, 115.5, 115.7], "iao_charge": -0.64}, {"atom": "H242", "bonds_angstrom": {"B241": 1.304, "Ge106": 1.693}, "bond_angles_degrees": [174.2], "iao_charge": 0.0}], "new_bonds_angstrom": {"Si102–B241": 2.06, "Ge106–H242": 1.69, "Si121–B241": 2.06, "Si127–B241": 2.06, "B241–H242": 1.3}, "largest_move_of_a_host_atom_angstrom": {"within 5 Å": 0.31, "beyond": 0.06}, "included_correction_for_periodic_images_eV": 0.0, "near_atoms_angstrom": {"H242": [0.19, -0.51, -0.36], "B241": [-0.19, 0.51, 0.36], "Si127": [1.52, 0.89, 1.45], "Si121": [-1.76, -0.22, 1.47], "Si102": [-0.68, 1.95, -1.04], "Ge106": [0.56, -1.8, -1.39], "Si113": [1.12, -3.47, 0.22], "Si94": [2.39, -0.93, -2.65], "Si96": [-1.43, -2.18, -2.63], "Si134": [2.26, -0.9, 2.86], "Si114": [3.44, 1.49, 0.19], "Si136": [-1.32, -2.1, 2.86], "Si97": [1.07, 2.63, -2.51], "Ge111": [-3.69, -0.94, 0.21], "Si92": [-2.49, 1.46, -2.52], "Si112": [-1.34, 3.88, 0.18], "Si137": [1.08, 2.71, 2.89], "Si132": [-2.54, 1.48, 2.91], "Si104": [4.1, -0.31, -1.18]}}, {"charge": "−1", "net_spin_moment_mu_B": 1, "atoms": [{"atom": "B241", "bonds_angstrom": {"Si121": 2.058, "Si127": 2.065, "Si102": 2.072, "Ge106": 2.135}, "bond_angles_degrees": [106.8, 108.4, 109.6, 109.8, 110.3, 111.9], "iao_charge": -0.77}, {"atom": "H242", "bonds_angstrom": {"Si127": 1.685}, "iao_charge": -0.07}], "new_bonds_angstrom": {"Si102–B241": 2.07, "Ge106–B241": 2.13, "Si121–B241": 2.06, "Si127–B241": 2.07, "Si127–H242": 1.69}, "largest_move_of_a_host_atom_angstrom": {"within 5 Å": 0.33, "beyond": 0.06}, "hirshfeld_spins": {"H242": 0.16, "Si114": 0.13, "Si134": 0.12, "Si127": 0.11}, "hyperfine_couplings_MHz": [{"atom": "H242", "isotope": "H-1", "isotropic": 495.4, "principal_values": [493.2, 494.5, 498.4]}, {"atom": "Si134", "isotope": "Si-29", "isotropic": -197.3, "principal_values": [-228.7, -182.3, -180.8]}, {"atom": "Si114", "isotope": "Si-29", "isotropic": -152.1, "principal_values": [-178.1, -140.0, -138.3]}, {"atom": "Si137", "isotope": "Si-29", "isotropic": -51.1, "principal_values": [-56.5, -48.5, -48.4]}], "localised_orbitals": [{"eV": 0.1, "spin": "up", "filling": 1.0, "share_on_the_near_atoms": 0.58, "largest_shares": {"H242": 0.17, "Si134": 0.12, "Si114": 0.11, "Si127": 0.08}}], "included_correction_for_periodic_images_eV": 0.03}, {"charge": "−2", "net_spin_moment_mu_B": 0, "atoms": [{"atom": "B241", "bonds_angstrom": {"Si121": 2.046, "Si127": 2.061, "Si102": 2.065, "Ge106": 2.117}, "bond_angles_degrees": [97.5, 110.0, 110.7, 112.4, 112.7, 112.9], "iao_charge": -0.79}, {"atom": "H242", "bonds_angstrom": {"Si127": 1.702}, "iao_charge": -0.23}], "new_bonds_angstrom": {"Si102–B241": 2.07, "Ge106–B241": 2.12, "Si121–B241": 2.05, "Si127–B241": 2.06, "Si127–H242": 1.7}, "largest_move_of_a_host_atom_angstrom": {"within 5 Å": 0.51, "beyond": 0.09}, "included_correction_for_periodic_images_eV": 0.16}], "hydrogen's_vibrations_in_r²SCAN": {"charge": "0", "harmonic_modes_of_its_H_with_all_other_atoms_held_per_cm": [365, 390, 1991], "their_zero_point_energy_eV": {"H": 0.17, "D": 0.12}}, "higher_forms_with_the_passivant": {"charge 0": {"HSE06": [{"eV_higher": 0.05, "net_spin_moment_mu_B": 0, "new_bonds_angstrom": {"Si102–H242": 1.61, "Ge106–B241": 2.12, "Si121–B241": 2.06, "Si127–B241": 2.06, "B241–H242": 1.33}}], "r²SCAN": [{"eV_higher": 0.05, "net_spin_moment_mu_B": 0, "new_bonds_angstrom": {"Si102–H242": 1.61, "Ge106–B241": 2.12, "Si121–B241": 2.06, "Si127–B241": 2.06, "B241–H242": 1.34}}, {"eV_higher": 0.35, "net_spin_moment_mu_B": 0, "new_bonds_angstrom": {"Si102–B241": 2.08, "Ge106–B241": 2.15, "Si114–H242": 1.57, "Si121–B241": 2.08, "Si127–B241": 2.01, "Si127–H242": 1.62}, "broken_bonds_angstrom": {"Si114–Si127": 3.18}}, {"eV_higher": 0.59, "net_spin_moment_mu_B": 0, "new_bonds_angstrom": {"Si102–B241": 2.07, "Si104–H242": 1.58, "Ge106–B241": 2.14, "Si114–H242": 1.59, "Si121–B241": 2.07, "Si127–B241": 2.07}, "broken_bonds_angstrom": {"Si104–Si114": 3.12}}]}, "charge −1": {"HSE06": [{"eV_higher": 0.06, "net_spin_moment_mu_B": 1, "new_bonds_angstrom": {"Si102–B241": 2.07, "Ge106–B241": 2.14, "Si114–H242": 1.78, "Si121–B241": 2.07, "Si127–B241": 2.07}}], "r²SCAN": [{"eV_higher": 0.06, "net_spin_moment_mu_B": 1, "new_bonds_angstrom": {"Si102–B241": 2.07, "Si104–H242": 1.84, "Ge106–B241": 2.15, "Si114–H242": 1.76, "Si121–B241": 2.07, "Si127–B241": 2.07}}]}, "charge −2": {"r²SCAN": [{"eV_higher": 0.05, "net_spin_moment_mu_B": 0, "new_bonds_angstrom": {"Si97–H242": 1.67, "Si102–B241": 2.07, "Ge106–B241": 2.15, "Si121–B241": 2.05, "Si127–B241": 2.07}}, {"eV_higher": 0.11, "net_spin_moment_mu_B": 0, "new_bonds_angstrom": {"Si102–B241": 2.07, "Ge106–B241": 2.15, "Si114–H242": 1.72, "Si121–B241": 2.05, "Si127–B241": 2.06}}]}}, "run_times": ["r²SCAN relaxation in our DFT code, 30 runs (240 to 241 atoms): 38 to 621 s each on 16 vCPUs (AMD EPYC, Intel Xeon).", "search of the defect's forms with the learned potential PET-MAD, 6 runs (240 to 241 atoms): 127 to 427 s each on 16 vCPUs (AMD EPYC, Intel Xeon).", "r²SCAN single point with a search for lower states in our DFT code, 4 runs (240 to 241 atoms): 121 to 580 s each on 16 vCPUs (AMD EPYC, Intel Xeon).", "r²SCAN rough single points on the proposed forms in our DFT code, 16 runs (240 to 241 atoms): 20 to 199 s each on 16 vCPUs (AMD EPYC, Intel Xeon, Intel Xeon 6975P-C, Intel Xeon Platinum 8488C).", "r²SCAN relaxation in our DFT code, 32 runs (240 to 241 atoms): 10 to 22 s each on one H100.", "relaxations with a learned potential, and not DFT, 14 runs (240 to 241 atoms): 4 to 13 s each on one shared H100.", "r²SCAN single point with a search for lower states in our DFT code, 4 runs (240 to 241 atoms): 12 to 14 s each on one H100.", "HSE06 relaxation in our DFT code, 7 runs (240 to 241 atoms): 14 to 30 s each on one H200.", "HSE06 single point with a search for lower states in our DFT code, 4 runs (240 to 241 atoms): 34 to 51 s each on one H200.", "HSE06 relaxation in our DFT code, 6 runs (240 to 241 atoms): 16 to 30 s each on one H100.", "HSE06 single point with a search for lower states in our DFT code, 4 runs (240 to 241 atoms): 38 to 43 s each on one H100.", "HISS single point with a search for lower states in our DFT code, 4 runs (240 to 241 atoms): 52 to 54 s each on one H100.", "HISS single point with a search for lower states in our DFT code (240 atoms): 59 s on one H200.", "TASK single point with a search for lower states in our DFT code, 4 runs (240 to 241 atoms): 11 to 14 s each on one H100.", "TASK single point with a search for lower states in our DFT code (240 atoms): 140 s on 16 vCPUs (AMD EPYC).", "r²SCAN displacements of hydrogen in our DFT code (241 atoms): 489 s on 16 vCPUs (Intel Xeon Platinum 8488C)."]}